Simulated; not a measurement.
{"formula": "CsAuCl3", "space_group": "I4/mmm", "property": "relaxed structure and ground state", "method": {"name": "r²SCAN", "program": "VASP 6.6.1", "in_general": "The crystal is relaxed with density functional theory in VASP, a plane-wave PAW code, using r²SCAN, a meta-GGA functional, with spin. DFT starts from a learned potential's guess (PET-MAD or PET-OMat) where that lies near the starting structure, and from the starting structure too where the guess goes far. A few collinear magnetic orders are tried wherever a moment survives, and the relaxation keeps the starting symmetry unless such an order lowers it. All this is at 0 K, for perfectly ordered crystals, without zero-point energy, spin–orbit coupling, a Hubbard U or long-range dispersion forces. VASP gives the energies, forces and stresses, and our own optimiser moves the atoms and the cell, with the stress corrected for the finite cutoff."}, "values": {"volume_Å3_per_atom": 30.52, "density_g_per_cm3": 4.75, "formation_energy_eV_per_atom": -1.267, "cohesive_energy_eV_per_atom": 2.85, "band_gap_eV": 0.78, "least_direct_gap_eV": 0.81, "magnetic_order": "none"}, "structure": {"cell": {"a": 7.456, "c": 10.979}, "sites": [["Cs", "4d", 0, 0.5, 0.25], ["Au", "2a", 0, 0, 0], ["Au", "2b", 0, 0, 0.5], ["Cl", "4e", 0, 0, 0.2101], ["Cl", "8h", 0.2782, 0.2782, 0]], "relaxed_in": "r²SCAN", "starting_structure": "a measured one from the Crystallography Open Database", "before_relaxation": {"space_group": "I4/mmm", "cell": {"a": 7.49, "c": 10.87}, "sites": [["Cs", "4d", 0, 0.5, 0.25], ["Au", "2a", 0, 0, 0], ["Au", "2b", 0, 0, 0.5], ["Cl", "4e", 0, 0, 0.212], ["Cl", "8h", 0.272, 0.272, 0]]}}, "measured": ["Measured at an unlisted temperature: a = 7.490 Å and c = 10.870 Å (Elliott and Pauling, Journal of the American Chemical Society, 1938; COD 1010201). Cells that old were often given in kX units, and so may be 0.2% too short. The relaxed volume is 0.1% larger. In the measured cell, the relaxed fractional coordinates put every atom within 0.07 Å of its measured place."], "notes_on_the_results": {"notes": ["Relaxed CsAuCl₃: space group I4/mmm, 10 atoms in the primitive cell, 30.52 Å³ per atom, 4.75 g/cm³", "Neighbours: Cs has 12 Cl (4 at 3.75 and 8 at 3.82 Å) [CsCl₁₂ cuboctahedron]. Au1 has 6 Cl (2 at 2.31 and 4 at 2.93 Å, the nearest two 180° apart). Au2 has 6 Cl (4 at 2.34 and 2 at 3.18 Å) [AuCl₄ square]. Cl1 has 2 Au at 2.31 and 3.18 Å (180° apart) and 4 Cs at 3.75 Å. Cl2 has 2 Au at 2.34 and 2.93 Å (180° apart) and 4 Cs at 3.82 Å.", "Formation energy: −1.267 eV per atom, from bcc Cs (space group Im-3m), fcc Au (space group Fm-3m) and Cl₂ molecules.", "Magnetism: no moments survive from a start with parallel spins.", "Band gap (r²SCAN): 0.78 eV, indirect, from a point near k = (0.41, 0, 0) to a point near k = (0.5, 0, 0.07). At their nearest, the two edges' k-points lie 0.09 Å⁻¹ apart. The least direct gap is 0.81 eV, at a point near k = (0.46, 0, 0.04). Here k is in the reciprocal axes of the conventional cell."]}, "run_times": {"this_calculation": ["VASP, r²SCAN single point, 3 runs (10 atoms): from 1.8 min (16 k-points, spin-polarised, light settings) to 3.2 min (4×4×4 k-mesh) on 4 vCPUs (Intel Xeon), summing to 7.7 min.", "The learned potential PET-OMat, finite-difference Hessian to precondition DFT's relaxation (10 atoms): 12 s on 4 vCPUs (Intel Xeon).", "VASP, r²SCAN relaxation (10 atoms, 75 k-points, 3 steps): 2.4 min on 16 vCPUs (Intel Xeon).", "VASP, r²SCAN single point with band energies (10 atoms, 75 k-points, bands at 110 k-points): 6.0 min on 16 vCPUs (AMD EPYC).", "Together these used 2.8 vCPU-hours."]}}